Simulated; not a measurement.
{"formula": "Hg(NO3)I", "space_group": "Pnma", "property": "lattice thermal conductivity", "of": {"temperature_K": 600}, "method": {"name": "the phonons' Boltzmann equation by relaxation times, with three-phonon and isotope scattering, and wave-like tunnelling between branches, on forces from r²SCAN+rVV10", "program": "The DFT code and phono3py 4.13, with our own scripts for the force constants", "known_error": "In our tests near 300 K, some in PBEsol, crystals that were too anharmonic for this method or had imaginary modes came out at 0.3 to 4 times the measured value."}, "notes": ["The crystal is taken as perfectly ordered, and any mixing of its elements on one kind of site, as in a solid solution, would usually lower the conductivity, and greatly if their masses differ widely.", "Wavevectors q are in the reciprocal axes of the conventional cell.", "The values leave out spin–orbit coupling.", "The remaining notes are on the crystal's structure and ground state.", "The gap in r²SCAN+rVV10 is typically 20 to 30% too narrow, by our tests."], "caution": "Some of these results are doubtful; see the notes after them.", "structure": {"cell": {"a": 7.268, "b": 5.248, "c": 12.547}, "sites": [["Hg", "4c", 0.0949, 0.25, 0.2351], ["N", "4c", 0.071, 0.25, 0.845], ["I", "4c", 0.3727, 0.25, 0.0932], ["O", "4c", 0.4376, 0.25, 0.72], ["O", "8d", 0.1354, 0.0423, 0.8765]], "relaxed_in": "r²SCAN+rVV10", "starting_structure": "a calculated one from the Materials Project"}, "values": {"conductivity_W_per_m_K": null}, "ground_state": {"method": "r²SCAN+rVV10", "program": "dft", "energy_above_hull_meV_per_atom": 0, "magnetic_order": "none"}, "notes_on_the_results": {"notes": ["The conductivity isn't settled, since the fitted force constants give imaginary phonons, among them one of 5i cm⁻¹ at q = (1/7, 1/3, 0) (in the Brillouin zone of Pnma), with 68% of its kinetic energy on I and 20% on Hg, which may be the fit's error or a real instability.", "With the imaginary modes simply left out, phono3py gives 0.39 W/(m K) at 600 K, as a mean over directions, with principal values from 0.32 to 0.45. That is by relaxation times and tunnelling, and without four-phonon scattering. It may be far off, and counts as no value. In our test in DFT, five real crystals with modes of up to 110i cm⁻¹ came out at 0.3 to 1.9 times their measured conductivities.", "Its harmonic spectrum, by frozen waves, leaves it unsettled whether any mode is imaginary. The lowest came out at 4i cm⁻¹ at q = (0, 2/5, 0)."]}, "run_times": {"this_property": ["Drawing of randomly displaced supercells: 3 s on 4 vCPUs (AMD EPYC).", "r²SCAN+rVV10 single point, 62 runs: from 8 s (72 atoms, 2 k-points) to 46 s (120 atoms, 6 k-points) on 16 vCPUs (AMD EPYC), summing to 17 min.", "r²SCAN DFPT permittivity and Born charges with their ground state (24 atoms, 36 k-points, further k-points of its own for the field's response): 35 s on 16 vCPUs (AMD EPYC).", "phono3py, harmonic phonons, after a fit of force constants to given forces (24 atoms, 315 q-points): 83 s on 16 vCPUs (AMD EPYC).", "phono3py, phonon Boltzmann transport by relaxation times with three-phonon scattering, after a fit of force constants to given forces (24 atoms, 315 q-points): 3.2 min on 16 vCPUs (AMD EPYC).", "Together these used 6.0 vCPU-hours."]}}